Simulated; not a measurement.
{"formula": "Y2Ni16Ga", "space_group": "R3m", "property": "Bader charges", "method": {"name": "r²SCAN, with Bader's analysis of the density", "program": "our DFT code", "known_error": "In our tests on over 100 crystals, our DFT code's and VASP's mean charges of an element differed by 0.01 e in the median, and by about 0.3 e at most, in perchlorates, where our DFT code's match a calculation with all the electrons."}, "notes": ["Sites are numbered by element in the order of the structure's list, and are given only where an element's atoms differ by 0.05 e or more.", "A Bader charge is not an oxidation state: in a salt it's usually smaller, and in an alloy it also counts how the atoms share the space.", "Our own script averages the atoms' charges, and gives any maximum of the density on a bond between two like atoms of a non-metal or metalloid to those atoms.", "Electrons between the atoms, as in an electride, count as an atom's unless the density has a maximum there.", "The remaining notes are on the crystal's structure and ground state.", "r²SCAN can give a metal moments that are too large, or that the real one lacks, and can choose the wrong order."], "structure": {"cell": {"a": 8.231, "c": 12.015}, "sites": [["Y", "3a", 0, 0, 0], ["Y", "3a", 0, 0, 0.3129], ["Ni", "3a", 0, 0, 0.5535], ["Ni", "9b", 0.1675, 0.8325, 0.1425], ["Ni", "9b", 0.1671, 0.8329, 0.4872], ["Ni", "9b", 0.166, 0.834, 0.8318], ["Ni", "18c", -0.0001, 0.2961, 0.6531], ["Ga", "3a", 0, 0, 0.7471]], "relaxed_in": "r²SCAN", "starting_structure": "a calculated one from the Alexandria database"}, "values": {"mean_charges_e": {"Y": 1.76, "Ni": -0.24, "Ga": 0.39}, "charges_of_unlike_sites_e": {"Ni1": -0.12, "Ni2": -0.29, "Ni3": -0.24, "Ni4": -0.3, "Ni5": -0.22}, "mean_basin_volumes_Å3": {"Y": 13.9, "Ni": 12.2, "Ga": 12.0}}, "ground_state": {"method": "r²SCAN", "program": "our DFT code", "energy_above_hull_meV_per_atom": 29, "magnetic_order": "ferromagnetic"}, "run_times": {"this_property": ["Our DFT code, r²SCAN single point with Bader charges (19 atoms, 400 k-points, spin-polarised): 4.0 min on 16 vCPUs (Intel Xeon)."]}}